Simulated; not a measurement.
{"material": "I4/mcm CuAl₂(110) on Fm-3m YSe(100)", "family": "joints between two conductors", "design": {"substrate": "YSe", "film": "CuAl2", "fit": 1}, "method": "One abrupt interface between two stoichiometric slabs in vacuum, at 0 K, with the film strained to the substrate. Indices are on the axes of each space group's standard setting. Each crystal was relaxed beforehand in r²SCAN+rVV10 in VASP. The learned potential PET-MAD ranked its faces and endings, and with D3 chose the arrangement, and but for magnetic metals and some other magnets set the film's thinning and inner displacements and each slab's far face, which DFT holds as they are. r²SCAN+rVV10 in our DFT code (PAW, 480 eV, dipole correction) relaxed up to 6 Å on each side of the interface, and the same atoms of each slab alone, for up to three pairs of endings. The values are those of the pair with the highest work of separation less the cost of its two cuts, which is the potential's less what the bare slabs gain in DFT.", "check_against_measurements": {"summary": "The works were compared with published values for 30 pairs. The 6 pairs of solid elements, whose values rest on estimated surface energies, were 0.27 J/m² off (root mean square), but the 24 of a metal on a carbide, nitride or boride, mostly measured as liquid drops and then raised by 28% (the median by which the solid metals' calculated surface energies exceed their liquids' measured surface tensions), were 1.3 J/m² too high on average, and their differences hardly beat predicting none (1.15 against 1.26 J/m²). The work functions of 41 faces, nearly all of elements, were 0.31 eV off, and 0.11 eV too low on average. Works between other compounds, and the distance, are unchecked. About a fifth of the library was added after this comparison: most of its magnets, ordered alloys and semimetals, every crystal of over 24 atoms, and those with Pr, Nd or a noble gas.", "properties": {"work of separation": {"bar": "missed, with an error in a change of 1.18 J/m², against a bar of 0.45 and 1.44 for predicting no change", "least_change_taken_as_resolved": "1.45 J/m²"}, "contact potential": {"bar": "missed, with an error in a change of 0.41 eV, against a bar of 0.30 and 0.82 for predicting no change", "least_change_taken_as_resolved": "0.45 eV"}}}, "warnings": ["Nothing tests how far the two crystals would react in time, or whether this interface could be grown. Other faces, endings or oxygen contents can give very different values."], "substrate": {"formula": "YSe", "space_group": "Fm-3m", "lattice_lengths_A": [5.742, 5.742, 5.742], "face": "(100)", "cells_in_the_ending": 1, "outer_planes_before_relaxing": "YSe, YSe at 2.9 Å", "on_the_relaxed_bare_face": "each element's outermost atom lies at a depth of 0.0 Å for Se and 0.5 Å for Y", "bare_work_function_eV": 2.67}, "film": {"formula": "CuAl2", "space_group": "I4/mcm", "lattice_lengths_A": [5.99, 5.99, 4.791], "face": "(110)", "cells_in_the_ending": 1, "outer_planes_before_relaxing": "Al, Cu₂ at 0.8 Å, Al at 1.5 Å, Al₂ at 2.9 Å", "on_the_relaxed_bare_face": "each element's outermost atom lies at a depth of 0.0 Å for Al and 0.5 Å for Cu", "note": "The lattice lengths are the unstrained crystal's, and the bare levels the strained film's.", "bare_work_function_eV": 4.44}, "fit": "5 cells of CuAl₂(110) on 6 of YSe(100), with [1-13] along [011], in 98.9 Å² and 150 atoms; the film is strained by +0.4% and −2.9% in the plane and +1.1% along its normal", "values": {"work_of_separation_J_per_m2": 1.6, "shortest_distance_across_A": 2.67, "contact_potential_eV": 1.77}, "standard_errors": {}, "definitions": {"work_of_separation_J_per_m2": "The energy to part the interface into two relaxed slabs, with the film still strained.", "shortest_distance_across_A": "The shortest distance between an atom of the substrate and one of the film.", "contact_potential_eV": "The film's work function less the substrate's, on the bare faces that join."}, "search": ["the learned potential PET-MAD, with D3's dispersion, relaxed 32 placings of 2 pairs of endings, and has a work of separation of 1.78 J/m² for this one", "YSe ends, before relaxing and in one cell of its face, in YSe, YSe at 2.9 Å", "CuAl₂ ends, before relaxing and in one cell of its face, in Al, Cu₂ at 0.8 Å, Al at 1.5 Å, Al₂ at 2.9 Å"], "other_endings": ["in the same DFT with CuAl₂ ending in Al₂, Al at 1.3 Å, Cu₂ at 2.1 Å, Al at 2.9 Å, which ranks 0.18 J/m² behind: contact potential +1.84 eV and work of separation 1.43 J/m², with a bare work function of 4.51 eV for CuAl₂ and Al–Y nearest across (its joined cell's furthest atom, of Y, moved 1.28 Å; less sure, for a rearranged joined cell)"], "bonding": "shortest distance across 2.67 Å (Al–Se, the film's atom first); contacts within 1.17 times their covalent radii and 0.7 Å of both atoms' shortest: Al–Se 1.0 per nm² at 2.67 Å, Cu–Y 13.1 per nm² at 2.84–3.39 Å, Al–Y 13.1 per nm² at 2.97–3.33 Å", "structure": {"cell_A": [[-8.12, 0.0, 0.0], [-4.06, -12.18, 0.0], [0.0, 0.0, 40.32]], "symbols": "Y Se Y Se Y Se Y Se Y Se Y Se Y Se Y Se Y Se Y Se Y Se Y Se Y Se Y Se Y Se Y Se Y Se Y Se Y Se Y Se Y Se Y Se Y Se Y Se Y Se Y Se Y Se Y Se Y Se Y Se Al Al Al Cu Cu Al Al Al Al Cu Cu Al Al Al Al Cu Cu Al Al Al Al Cu Cu Al Al Al Al Cu Cu Al Al Al Al Cu Cu Al Al Al Al Cu Cu Al Al Al Al Cu Cu Al Al Al Al Cu Cu Al Al Al Al Cu Cu Al Al Al Al Cu Cu Al Al Al Al Cu Cu Al Al Al Al Cu Cu Al Al Al Al Cu Cu Al Al Al Al Cu Cu Al", "substrate_atoms": 60, "positions_from_the_learned_potential_A": [[-8.12, -8.12, 7.8], [-6.09, -6.09, 7.4], [-6.09, -6.1, 10.37], [-8.12, -8.12, 10.52], [-8.12, -8.12, 13.31], [-6.09, -6.09, 13.31], [-6.09, -6.09, 16.11], [-8.12, -8.12, 16.27], [-8.13, -8.12, 19.88], [-6.12, -6.09, 18.94], [-8.12, -4.06, 7.8], [-6.09, -2.03, 7.4], [-6.09, -2.04, 10.37], [-8.12, -4.06, 10.52], [-8.12, -4.06, 13.31], [-6.09, -2.03, 13.31], [-6.09, -2.03, 16.09], [-8.12, -4.05, 16.27], [-8.12, -3.99, 19.91], [-6.1, -2.02, 18.95], [-4.06, -8.12, 7.8], [-10.15, -6.09, 7.4], [-10.15, -6.1, 10.37], [-4.06, -8.12, 10.52], [-4.06, -8.12, 13.31], [-10.15, -6.09, 13.31], [-10.14, -6.08, 16.12], [-4.06, -8.11, 16.29], [-4.06, -8.11, 19.45], [-10.13, -6.09, 18.95], [-4.06, -4.06, 7.8], [-2.03, -2.03, 7.4], [-2.03, -2.04, 10.37], [-4.06, -4.06, 10.52], [-4.06, -4.06, 13.31], [-2.03, -2.03, 13.31], [-2.03, -2.03, 16.12], [-4.06, -4.06, 16.29], [-4.08, -4.1, 19.73], [-2.04, -2.03, 18.96], [-4.06, -0.0, 7.8], [-6.09, -10.15, 7.4], [-6.09, -10.16, 10.37], [-4.06, -0.0, 10.52], [-4.06, -0.0, 13.31], [-6.09, -10.15, 13.31], [-6.1, -10.15, 16.12], [-8.12, -12.18, 16.27], [-4.08, -0.06, 19.91], [-6.11, -10.14, 18.95], [-8.12, -0.0, 7.8], [-10.15, -10.15, 7.4], [-10.15, -10.16, 10.37], [-8.12, -0.0, 10.52], [-0.0, -0.0, 13.31], [-10.15, -10.15, 13.31], [-10.14, -10.14, 16.11], [-12.18, -12.18, 16.29], [-4.06, -12.13, 19.72], [-10.13, -10.14, 18.94], [-6.74, -0.82, 32.92], [-5.45, -3.23, 32.92], [-4.06, -0.8, 31.7], [-8.12, -0.8, 30.77], [-10.15, -11.76, 30.75], [-6.09, -2.02, 30.04], [-8.74, -11.8, 28.65], [-3.44, -1.98, 28.65], [-6.09, -2.02, 27.33], [-10.15, -11.75, 26.55], [-8.12, -0.79, 26.53], [-4.07, -0.81, 25.78], [-6.71, -0.83, 24.44], [-5.47, -3.21, 24.44], [-4.08, -0.8, 23.11], [-4.07, -3.18, 22.38], [-2.03, -2.02, 22.07], [-6.09, -2.02, 21.67], [-2.68, -3.25, 32.92], [-9.51, -5.66, 32.92], [-8.12, -3.24, 31.7], [-4.06, -3.24, 30.77], [-2.03, -2.02, 30.75], [-2.03, -4.46, 30.04], [-8.74, -2.06, 28.65], [-7.5, -4.42, 28.65], [-2.03, -4.46, 27.33], [-2.03, -2.02, 26.53], [-4.06, -3.25, 26.53], [-8.11, -3.24, 25.78], [-2.65, -3.26, 24.44], [-9.5, -5.7, 24.4], [-8.1, -3.24, 23.11], [-8.11, -5.72, 22.29], [-6.1, -4.41, 22.23], [-2.05, -4.47, 22.03], [-10.8, -8.12, 32.92], [-9.51, -10.53, 32.92], [-8.12, -8.11, 31.7], [-4.06, -8.11, 30.77], [-10.15, -6.89, 30.75], [-10.15, -9.33, 30.04], [-8.74, -6.93, 28.65], [-7.5, -9.29, 28.65], [-10.15, -9.33, 27.33], [-10.15, -6.89, 26.52], [-4.06, -8.11, 26.52], [-8.12, -8.11, 25.76], [-10.78, -8.16, 24.4], [-9.51, -10.54, 24.4], [-8.12, -8.11, 23.08], [-8.13, -10.5, 22.29], [-6.1, -9.26, 22.13], [-10.19, -9.4, 21.73], [-6.74, -5.69, 32.92], [-5.45, -8.1, 32.92], [-4.06, -5.68, 31.7], [-8.12, -5.67, 30.77], [-6.09, -4.46, 30.75], [-6.09, -6.89, 30.04], [-4.68, -4.49, 28.65], [-3.44, -6.85, 28.65], [-6.09, -6.89, 27.33], [-6.09, -4.47, 26.55], [-8.12, -5.67, 26.52], [-4.07, -5.68, 25.72], [-6.72, -5.68, 24.4], [-5.46, -8.06, 24.4], [-4.09, -5.69, 23.04], [-4.06, -8.11, 22.32], [-10.14, -6.95, 22.12], [-6.05, -6.82, 21.73], [-6.74, -10.56, 32.92], [-1.39, -0.79, 32.92], [-4.06, -10.55, 31.7], [-8.12, -10.55, 30.77], [-6.09, -9.33, 30.75], [-6.09, -11.76, 30.04], [-4.68, -9.36, 28.65], [-11.56, -11.73, 28.65], [-6.09, -11.77, 27.33], [-6.08, -9.33, 26.52], [-8.12, -10.55, 26.52], [-4.05, -10.55, 25.73], [-6.73, -10.52, 24.4], [-1.41, -0.78, 24.44], [-4.03, -10.53, 23.04], [-8.11, -0.86, 22.38], [-10.14, -11.81, 22.23], [-6.08, -11.74, 22.03]], "relaxed_positions_A": [[-8.12, -8.12, 7.8], [-6.09, -6.09, 7.4], [-6.09, -6.1, 10.37], [-8.12, -8.12, 10.52], [-8.12, -8.12, 13.31], [-6.09, -6.09, 13.31], [-6.09, -6.1, 16.13], [-8.12, -8.12, 16.27], [-8.12, -8.12, 19.9], [-6.11, -6.08, 18.98], [-8.12, -4.06, 7.8], [-6.09, -2.03, 7.4], [-6.09, -2.04, 10.37], [-8.12, -4.06, 10.52], [-8.12, -4.06, 13.31], [-6.09, -2.03, 13.31], [-6.09, -2.03, 16.11], [-8.11, -4.06, 16.27], [-8.1, -4.02, 19.89], [-6.09, -2.03, 18.96], [-4.06, -8.12, 7.8], [-10.15, -6.09, 7.4], [-10.15, -6.1, 10.37], [-4.06, -8.12, 10.52], [-4.06, -8.12, 13.31], [-10.15, -6.09, 13.31], [-10.15, -6.09, 16.15], [-4.06, -8.12, 16.29], [-4.06, -8.12, 19.43], [-10.12, -6.08, 18.97], [-4.06, -4.06, 7.8], [-2.03, -2.03, 7.4], [-2.03, -2.04, 10.37], [-4.06, -4.06, 10.52], [-4.06, -4.06, 13.31], [-2.03, -2.03, 13.31], [-2.03, -2.03, 16.15], [-4.07, -4.06, 16.29], [-4.06, -4.06, 19.66], [-2.03, -2.03, 18.96], [-4.06, -0.0, 7.8], [-6.09, -10.15, 7.4], [-6.09, -10.16, 10.37], [-4.06, -0.0, 10.52], [-4.06, 0.0, 13.31], [-6.09, -10.15, 13.31], [-6.09, -10.15, 16.15], [-8.13, -12.18, 16.27], [-4.08, -0.03, 19.9], [-6.12, -10.15, 18.97], [-8.12, -0.0, 7.8], [-10.15, -10.15, 7.4], [-10.15, -10.16, 10.37], [-8.12, -0.0, 10.52], [0.0, 0.0, 13.31], [-10.15, -10.15, 13.31], [-10.15, -10.13, 16.13], [-12.17, -12.18, 16.29], [-4.07, -12.17, 19.65], [-10.13, -10.15, 18.98], [-6.74, -0.81, 33.0], [-5.45, -3.22, 33.0], [-4.07, -0.8, 31.78], [-8.12, -0.8, 30.85], [-10.15, -11.76, 30.83], [-6.1, -2.02, 30.12], [-8.74, -11.8, 28.73], [-3.44, -1.98, 28.72], [-6.09, -2.02, 27.4], [-10.15, -11.76, 26.61], [-8.12, -0.78, 26.57], [-4.07, -0.81, 25.8], [-6.72, -0.83, 24.46], [-5.46, -3.21, 24.46], [-4.08, -0.8, 23.11], [-4.08, -3.19, 22.37], [-2.03, -2.02, 22.18], [-6.09, -2.02, 21.63], [-2.68, -3.25, 33.0], [-9.51, -5.66, 33.0], [-8.13, -3.24, 31.78], [-4.06, -3.23, 30.85], [-2.03, -2.02, 30.83], [-2.04, -4.45, 30.12], [-8.74, -2.05, 28.73], [-7.5, -4.41, 28.72], [-2.03, -4.45, 27.4], [-2.03, -2.02, 26.59], [-4.06, -3.25, 26.57], [-8.11, -3.23, 25.8], [-2.66, -3.25, 24.45], [-9.51, -5.68, 24.44], [-8.1, -3.24, 23.11], [-8.11, -5.72, 22.3], [-6.1, -4.41, 22.24], [-2.05, -4.48, 21.98], [-10.8, -8.12, 33.0], [-9.51, -10.53, 33.0], [-8.13, -8.11, 31.78], [-4.06, -8.11, 30.85], [-10.15, -6.89, 30.83], [-10.16, -9.33, 30.12], [-8.74, -6.92, 28.73], [-7.5, -9.29, 28.72], [-10.15, -9.33, 27.4], [-10.15, -6.88, 26.6], [-4.06, -8.11, 26.57], [-8.12, -8.11, 25.82], [-10.78, -8.15, 24.45], [-9.51, -10.54, 24.43], [-8.12, -8.11, 23.14], [-8.13, -10.5, 22.3], [-6.11, -9.26, 22.23], [-10.19, -9.39, 21.74], [-6.74, -5.69, 33.0], [-5.45, -8.1, 33.0], [-4.07, -5.67, 31.78], [-8.12, -5.67, 30.85], [-6.09, -4.45, 30.83], [-6.1, -6.89, 30.12], [-4.68, -4.49, 28.73], [-3.44, -6.85, 28.72], [-6.09, -6.89, 27.4], [-6.09, -4.46, 26.61], [-8.12, -5.66, 26.58], [-4.07, -5.68, 25.76], [-6.73, -5.67, 24.43], [-5.46, -8.07, 24.45], [-4.09, -5.69, 23.08], [-4.06, -8.11, 22.31], [-10.14, -6.96, 22.23], [-6.05, -6.83, 21.73], [-6.74, -10.56, 33.0], [-1.39, -0.79, 33.0], [-4.07, -10.54, 31.78], [-8.12, -10.54, 30.85], [-6.09, -9.32, 30.83], [-6.1, -11.76, 30.12], [-4.68, -9.36, 28.73], [-11.56, -11.72, 28.72], [-6.09, -11.76, 27.4], [-6.09, -9.33, 26.6], [-8.12, -10.55, 26.58], [-4.05, -10.54, 25.76], [-6.74, -10.53, 24.44], [-1.4, -0.79, 24.45], [-4.04, -10.53, 23.08], [-8.1, -0.84, 22.37], [-10.14, -11.81, 22.24], [-6.07, -11.74, 21.97]], "largest_force_eV_per_A": 0.018}, "run_times": ["structure search with the learned potential PET-MAD and D3 (150 atoms): 151 s on 16 vCPUs (Intel Xeon).", "r²SCAN+rVV10 relaxation of a slab in our DFT code, 5 runs (60 to 150 atoms): 60 to 251 s each on 16 vCPUs (AMD EPYC, Intel Xeon).", "r²SCAN+rVV10 single point of a slab in our DFT code, 5 runs (60 to 150 atoms): 66 to 339 s each on 16 vCPUs (AMD EPYC, Intel Xeon)."]}